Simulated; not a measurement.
{"material": "Ga(010) on TiN(001) (rock salt structure)", "family": "metal films on conducting carbides and nitrides", "design": {"metal": "Ga(010)", "substrate": "TiN(001)"}, "interface": "Ga(010) on TiN(001) (rock salt structure)", "metal_structure": "α-gallium", "model": "A clean film on a clean face, at 0 K. It is strained to a common cell with at least six of its atoms to a layer, and never to a smaller one or a multiple of that, even where the two lattices match, so it usually meets the face at many different sites. The work of adhesion is the work to part them, or twice the metal's surface energy if that is less. The contact angle follows from it by the Young–Dupré equation.", "method": "r²SCAN+rVV10 with PAW at 450 eV, in the DFT code. The learned potential PET-MAD searched for the face's reconstruction and the film's placing, and DFT relaxed the lowest that it found, with the ceramic's lower half held and the film's outer layers rigid. There is no dipole correction. Each material's crystal and surface energy, and an insulator's band edges, were calculated once beforehand, and aren't among this design's timed runs.", "check_against_measurements": {"summary": "The work of adhesion was compared with published wetting, mostly read at second hand (Samsonov 1980, Xiao 1996, Nicholas 1998, Frage 2002, and others). Nearly all is of liquid drops, whose works were divided by 0.78, the median ratio of the liquids' measured tensions to the calculated surface energies. Only six pairs on these crystals were scored, too few for a verdict. Changes between Ag, Cu, Co and Ni on TiN were 0.89 J/m² off, against 1.68 for predicting none. The one change of substrate was 2.7 J/m² off, against a single doubtful angle for Co on ZrN, so the least change is supported only for a change of metal. On TiN and TiC, Ag, Cu, Co and Sn came out 0.5 to 1.2 J/m² too high. Pairs that reacted in the laboratory or were disputed were left out, though some are allowed here, such as Co on TiC. The angle was not scored, and the height is unchecked. Those six are all on the rock salt structure. Two that were found later, Cu on Mo₂C and Ag on Ti₂SnC, were missed by 0.1 and 0.2 J/m². The second was calculated to wet fully, so its value is just twice silver's surface energy. The other structures are unchecked, as are films of Sb, Bi and compounds.", "properties": {"work of adhesion": {"bar": "missed, with an error in a change of 1.30 J/m² where at most 0.45 was allowed, on 4 independent changes where 8 were needed", "least_change_taken_as_resolved": "1.5 J/m²"}}}, "caution": "Some of these results are doubtful; see the notes after them.", "work_of_adhesion_J_per_m2": 1.2, "work_to_part_J_per_m2": 1.2, "work_to_part_before_sides_relax_J_per_m2": 1.74, "work_to_part_by_PET_MAD_J_per_m2": 0.77, "given_back_as_sides_relax_J_per_m2": {"film": 0.18, "ceramic": 0.35}, "contact_angle_degrees": 95, "metal_surface_energy_J_per_m2": 1.32, "ceramic_surface_energy_mean_of_both_faces_J_per_m2": 1.86, "first_layer_above_highest_ceramic_atom_angstrom": 2.66, "first_layer_to_nearest_ceramic_atom": {"Ga–Ti": {"least_angstrom": 2.77, "mean_angstrom": 2.89, "film_atoms": 8, "film_atoms_near_the_least": 8, "near_means_within_angstrom": 0.35}, "Ga–N": {"least_angstrom": 2.83, "mean_angstrom": 2.98, "film_atoms": 8, "film_atoms_near_the_least": 8, "near_means_within_angstrom": 0.35}}, "in_the_top_angstrom_of_a_cell_of_the_bare_face": "1 N and 1 Ti", "area_angstrom2": 80.3, "film_principal_strains": [0.0047, -0.0021], "angle_as_laid_between_film_shortest_in_plane_bond_and_face_shortest_repeat_degrees": 33.4, "k_mesh": [3, 3, 1], "crystals": ["Ga is indexed in Cmce, with a = 4.461 Å, b = 7.564 Å, c = 4.491 Å, as DFT relaxed it."], "structure_relaxed_by_PET_MAD": {"cell_angstrom": [[8.963, 0.0, 0.0], [0.0, 8.963, 0.0], [0.0, 0.0, 29.275]], "elements": ["Ti", "Ti", "Ti", "Ti", "Ti", "Ti", "Ti", "Ti", "Ti", "N", "N", "N", "N", "N", "N", "N", "N", "N", "Ti", "Ti", "Ti", "Ti", "Ti", "Ti", "Ti", "Ti", "Ti", "N", "N", "N", "N", "N", "N", "N", "N", "N", "Ti", "Ti", "Ti", "Ti", "Ti", "Ti", "Ti", "Ti", "Ti", "N", "N", "N", "N", "N", "N", "N", "N", "N", "Ti", "Ti", "Ti", "Ti", "Ti", "Ti", "Ti", "Ti", "Ti", "N", "N", "N", "N", "N", "N", "N", "N", "N", "Ga", "Ga", "Ga", "Ga", "Ga", "Ga", "Ga", "Ga", "Ga", "Ga", "Ga", "Ga", "Ga", "Ga", "Ga", "Ga", "Ga", "Ga", "Ga", "Ga", "Ga", "Ga", "Ga", "Ga", "Ga", "Ga", "Ga", "Ga", "Ga", "Ga", "Ga", "Ga", "Ga", "Ga", "Ga", "Ga", "Ga", "Ga", "Ga", "Ga", "Ga", "Ga", "Ga", "Ga", "Ga", "Ga", "Ga", "Ga"], "positions_angstrom": [[1.494, 1.493, 5.66], [1.494, 4.481, 5.66], [1.494, 7.469, 5.66], [4.481, 1.493, 5.66], [4.481, 4.481, 5.66], [4.481, 7.469, 5.66], [7.469, 1.493, 5.66], [7.469, 4.481, 5.66], [7.469, 7.469, 5.66], [8.963, 2.987, 5.5], [8.963, 5.975, 5.5], [8.963, 8.963, 5.5], [2.987, 2.987, 5.5], [2.987, 5.975, 5.5], [2.987, 8.963, 5.5], [5.975, 2.987, 5.5], [5.975, 5.975, 5.5], [5.975, 8.963, 5.5], [0.0, 0.0, 7.657], [0.0, 2.988, 7.657], [0.0, 5.975, 7.657], [2.988, 0.0, 7.657], [2.988, 2.988, 7.657], [2.988, 5.975, 7.657], [5.975, 0.0, 7.657], [5.975, 2.988, 7.657], [5.975, 5.975, 7.657], [1.494, 1.494, 7.657], [1.494, 4.481, 7.657], [1.494, 7.469, 7.657], [4.481, 1.494, 7.657], [4.481, 4.481, 7.657], [4.481, 7.469, 7.657], [7.469, 1.494, 7.657], [7.469, 4.481, 7.657], [7.469, 7.469, 7.657], [1.502, 1.51, 9.764], [1.485, 4.467, 9.765], [1.494, 7.469, 9.742], [4.484, 1.503, 9.767], [4.491, 4.464, 9.767], [4.488, 7.482, 9.748], [7.459, 1.513, 9.767], [7.467, 4.472, 9.769], [7.463, 7.458, 9.749], [0.0, 2.983, 9.826], [0.003, 5.971, 9.791], [-0.001, 0.004, 9.812], [2.992, 2.991, 9.826], [2.994, 5.97, 9.812], [2.988, 0.002, 9.79], [5.977, 2.987, 9.833], [5.972, 5.971, 9.815], [5.984, 0.003, 9.814], [8.959, 8.962, 11.835], [8.955, 2.967, 11.928], [8.972, 5.977, 11.858], [2.982, 8.957, 11.858], [2.995, 3.003, 11.927], [2.997, 5.974, 11.836], [5.994, 8.959, 11.882], [5.976, 2.985, 11.965], [5.958, 5.976, 11.882], [1.508, 1.482, 11.879], [1.485, 4.492, 11.883], [1.496, 7.467, 11.832], [4.477, 1.473, 11.908], [4.488, 4.482, 11.876], [4.479, 7.487, 11.842], [7.468, 1.491, 11.877], [7.478, 4.5, 11.907], [7.477, 7.451, 11.843], [9.296, 11.212, 14.721], [9.272, 15.601, 14.595], [4.883, 11.253, 14.707], [4.917, 15.588, 14.6], [7.049, 12.623, 14.721], [7.015, 17.246, 14.607], [11.609, 12.677, 14.721], [11.617, 17.248, 14.592], [9.336, 8.862, 16.074], [9.344, 13.443, 16.188], [4.836, 8.88, 16.129], [4.844, 13.469, 16.242], [7.102, 10.402, 16.236], [7.106, 14.988, 16.132], [11.574, 10.437, 16.181], [11.569, 15.021, 16.07], [7.087, 11.187, 18.568], [7.087, 15.668, 18.568], [11.568, 11.187, 18.568], [11.568, 15.668, 18.568], [9.327, 12.665, 18.568], [9.327, 17.147, 18.568], [4.846, 12.665, 18.568], [4.846, 17.147, 18.568], [7.087, 8.946, 19.993], [7.087, 13.427, 19.993], [11.568, 8.946, 19.993], [11.568, 13.427, 19.993], [9.327, 10.425, 19.993], [9.327, 14.906, 19.993], [4.846, 10.425, 19.993], [4.846, 14.906, 19.993], [9.327, 11.187, 22.35], [9.327, 15.668, 22.35], [4.846, 11.187, 22.35], [4.846, 15.668, 22.35], [7.087, 12.665, 22.35], [7.087, 17.147, 22.35], [11.568, 12.665, 22.35], [11.568, 17.147, 22.35], [9.327, 8.946, 23.775], [9.327, 13.427, 23.775], [4.846, 8.946, 23.775], [4.846, 13.427, 23.775], [7.087, 10.425, 23.775], [7.087, 14.906, 23.775], [11.568, 10.425, 23.775], [11.568, 14.906, 23.775]]}, "structure_relaxed_by_DFT": {"cell_angstrom": [[8.963, 0.0, 0.0], [0.0, 8.963, 0.0], [0.0, 0.0, 29.275]], "elements": ["Ti", "Ti", "Ti", "Ti", "Ti", "Ti", "Ti", "Ti", "Ti", "N", "N", "N", "N", "N", "N", "N", "N", "N", "Ti", "Ti", "Ti", "Ti", "Ti", "Ti", "Ti", "Ti", "Ti", "N", "N", "N", "N", "N", "N", "N", "N", "N", "Ti", "Ti", "Ti", "Ti", "Ti", "Ti", "Ti", "Ti", "Ti", "N", "N", "N", "N", "N", "N", "N", "N", "N", "Ti", "Ti", "Ti", "Ti", "Ti", "Ti", "Ti", "Ti", "Ti", "N", "N", "N", "N", "N", "N", "N", "N", "N", "Ga", "Ga", "Ga", "Ga", "Ga", "Ga", "Ga", "Ga", "Ga", "Ga", "Ga", "Ga", "Ga", "Ga", "Ga", "Ga", "Ga", "Ga", "Ga", "Ga", "Ga", "Ga", "Ga", "Ga", "Ga", "Ga", "Ga", "Ga", "Ga", "Ga", "Ga", "Ga", "Ga", "Ga", "Ga", "Ga", "Ga", "Ga", "Ga", "Ga", "Ga", "Ga", "Ga", "Ga", "Ga", "Ga", "Ga", "Ga"], "positions_angstrom": [[1.494, 1.493, 5.66], [1.494, 4.481, 5.66], [1.494, 7.469, 5.66], [4.481, 1.493, 5.66], [4.481, 4.481, 5.66], [4.481, 7.469, 5.66], [7.469, 1.493, 5.66], [7.469, 4.481, 5.66], [7.469, 7.469, 5.66], [8.963, 2.987, 5.5], [8.963, 5.975, 5.5], [8.963, 8.963, 5.5], [2.987, 2.987, 5.5], [2.987, 5.975, 5.5], [2.987, 8.963, 5.5], [5.975, 2.987, 5.5], [5.975, 5.975, 5.5], [5.975, 8.963, 5.5], [0.0, 0.0, 7.657], [0.0, 2.988, 7.657], [0.0, 5.975, 7.657], [2.988, 0.0, 7.657], [2.988, 2.988, 7.657], [2.988, 5.975, 7.657], [5.975, 0.0, 7.657], [5.975, 2.988, 7.657], [5.975, 5.975, 7.657], [1.494, 1.494, 7.657], [1.494, 4.481, 7.657], [1.494, 7.469, 7.657], [4.481, 1.494, 7.657], [4.481, 4.481, 7.657], [4.481, 7.469, 7.657], [7.469, 1.494, 7.657], [7.469, 4.481, 7.657], [7.469, 7.469, 7.657], [1.503, 1.505, 9.766], [1.486, 4.47, 9.766], [1.494, 7.469, 9.755], [4.481, 1.501, 9.763], [4.488, 4.468, 9.771], [4.486, 7.48, 9.755], [7.463, 1.508, 9.77], [7.471, 4.475, 9.762], [7.465, 7.458, 9.755], [-0.0, 2.982, 9.817], [0.002, 5.973, 9.786], [-0.002, 0.004, 9.823], [2.989, 2.993, 9.816], [2.991, 5.971, 9.824], [2.987, 0.002, 9.787], [5.976, 2.988, 9.813], [5.97, 5.972, 9.808], [5.982, 0.003, 9.808], [8.961, 8.965, 11.857], [8.957, 2.972, 11.92], [8.964, 5.976, 11.869], [2.988, 8.962, 11.868], [2.995, 3.003, 11.918], [2.992, 5.975, 11.859], [5.992, 8.96, 11.878], [5.976, 2.988, 11.901], [5.959, 5.978, 11.879], [1.514, 1.48, 11.86], [1.475, 4.496, 11.861], [1.494, 7.469, 11.817], [4.474, 1.468, 11.889], [4.488, 4.481, 11.863], [4.48, 7.497, 11.814], [7.464, 1.493, 11.863], [7.479, 4.508, 11.887], [7.473, 7.442, 11.815], [9.301, 11.201, 14.623], [9.29, 15.619, 14.538], [4.865, 11.277, 14.674], [4.885, 15.605, 14.489], [7.074, 12.607, 14.657], [7.041, 17.236, 14.489], [11.598, 12.674, 14.623], [11.609, 17.222, 14.537], [9.32, 8.896, 16.02], [9.335, 13.453, 16.117], [4.847, 8.903, 16.056], [4.853, 13.509, 16.18], [7.079, 10.371, 16.171], [7.086, 14.969, 16.05], [11.561, 10.42, 16.116], [11.575, 14.978, 16.017], [7.088, 11.19, 18.506], [7.088, 15.672, 18.506], [11.569, 11.19, 18.506], [11.569, 15.672, 18.506], [9.328, 12.669, 18.506], [9.328, 17.15, 18.506], [4.847, 12.669, 18.506], [4.847, 17.15, 18.506], [7.088, 8.95, 19.93], [7.088, 13.431, 19.93], [11.569, 8.95, 19.93], [11.569, 13.431, 19.93], [9.328, 10.428, 19.93], [9.328, 14.91, 19.93], [4.847, 10.428, 19.93], [4.847, 14.91, 19.93], [9.328, 11.19, 22.288], [9.328, 15.672, 22.288], [4.847, 11.19, 22.288], [4.847, 15.672, 22.288], [7.088, 12.669, 22.288], [7.088, 17.15, 22.288], [11.569, 12.669, 22.288], [11.569, 17.15, 22.288], [9.328, 8.95, 23.712], [9.328, 13.431, 23.712], [4.847, 8.95, 23.712], [4.847, 13.431, 23.712], [7.088, 10.428, 23.712], [7.088, 14.91, 23.712], [11.569, 10.428, 23.712], [11.569, 14.91, 23.712]]}, "notes_on_the_results": {"warnings": ["Ga(010) is a costly face of α-Ga (1.32 J/m², against 0.75 for (100) by the same method), so it overstates how strongly gallium can hold."]}, "run_times": ["search of a film's placings with PET-MAD (120 atoms): 64 s on 16 vCPUs (AMD EPYC).", "r²SCAN+rVV10 relaxation of a slab, 5 runs (48 to 120 atoms): 58 to 980 s each on 16 vCPUs (AMD EPYC, Intel Xeon)."]}